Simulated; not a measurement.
{"formula": "Th(SO4)(OH)2", "space_group": "Pnma", "property": "band gap", "method": {"name": "HSE06, without phonons or spin–orbit coupling, but for the values that name the coupling", "program": "dft"}, "notes": ["The change that spin–orbit coupling makes to the gap is from HSE06 made self-consistent with it.", "Coordinates of k are in the reciprocal axes of the conventional cell."], "structure": {"cell": {"a": 11.752, "b": 6.065, "c": 7.11}, "sites": [["Th", "4c", 0.0633, 0.25, 0.1484], ["H", "8d", 0.1603, -0.0178, 0.8338], ["S", "4c", 0.3609, 0.25, 0.948], ["O", "4c", 0.272, 0.25, 0.0956], ["O", "4c", 0.4735, 0.25, 0.0375], ["O", "8d", 0.0881, 0.5023, 0.8979], ["O", "8d", 0.1539, 0.5516, 0.3297]], "relaxed_in": "r²SCAN", "starting_structure": "a measured one from the Crystallography Open Database"}, "values": {"band_gap_eV": 7.35, "gap_type": "indirect", "valence_top_at": "zone-boundary point k = (0, 0, 0.5)", "conduction_bottom_at": "Γ", "least_direct_gap_eV": 7.41, "least_direct_gap_at": "Γ", "band_gap_with_spin_orbit_eV": 7.37, "least_direct_gap_with_spin_orbit_eV": 7.43}, "ground_state": {"method": "r²SCAN", "program": "dft", "energy_above_hull_meV_per_atom": 0, "band_gap_eV": 5.82, "band_gap_with_spin_orbit_eV": 5.75, "magnetic_order": "none"}, "notes_on_the_results": {"on_the_method": {"known_error": "In our tests on 19 crystals other than halides to which it gave over 6 eV, HSE06 missed the measured gap, mostly an edge of absorption, by 0.65 eV on average, and was usually too narrow."}}, "run_times": {"this_property": ["HSE06 single point with band energies, 2 runs (40 atoms): 36 s (8 k-points, bands at 1 k-point) and 47 s (12 k-points, bands at 7 k-points) on 16 vCPUs (AMD EPYC).", "HSE06+SOC single point with band energies (40 atoms, 8 k-points, bands at 1 k-point): 2.5 min on 32 vCPUs (AMD EPYC).", "Together these used 1.7 vCPU-hours."]}}